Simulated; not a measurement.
{"material": "amorphous In₉₀Zn₁₀ oxide", "nominal_atomic_percent": {"In": 36.73, "O": 59.18, "Zn": 4.08}, "how_its_cells_were_made": "The learned potential PET-MAD-S 1.6 cooled 6 melts of about 98 atoms (starting temperature 3000 to 3600 K) at 71 to 600 K/ps, with its pressure corrected to DFT's, to 45% of their starting temperature, and then to 300 K in a few ps. VASP, in r²SCAN+rVV10 without spin, then relaxed each glass's atoms and volume at 0 K. Springs kept the hot anions from pairing. So fast a quench leaves more disorder than a real glass has, and the composition may really crystallise or unmix.", "cells": 6, "density": {"method": "The volume that VASP's r²SCAN+rVV10 gave after the learned potential's quench.", "known_error": "It was 4% from the measured density (root mean square) in 45 oxide glasses and dense films.", "g_per_cm3": 6.67}, "thermal_conductivity": {"method": "Calculated by the harmonic theory of Allen and Feldman, in r²SCAN+rVV10 without spin, by our plane-wave PAW DFT code. That relaxed each cell's atoms again at its volume, to 0.003 eV/Å, and found its force constants by perturbation theory, at 500 eV and Γ. They were interpolated to 4×4×4 wavevectors, with the long-ranged forces of the Born charges. A mode's diffusivity sums its couplings to the others by the heat flux, and we gave that sum's delta function a Gaussian's standard deviation of 0.96 to 1 meV, which is four spacings of the lower half of the modes. The modes have Bose–Einstein statistics, and the structure is frozen at every temperature. Anharmonicity, the long free paths of sound waves, any electrons' heat and a film's interfaces are left out.", "known_error": "It usually reads low, and it failed its check on films. For about 55 bulk oxide glasses at room temperature, it gave a median 0.8 of the measured value, and 0.65 to 1.1 for eight in ten. About a quarter of those were measured as diffusivities, which we multiplied by our own heat capacities. For 19 oxide and nitride films the median was 0.8 too, but that range was 0.5 to 1.6, and it predicted the changes between one laboratory's films no better than assuming none. In–Zn and In–Ga–Zn oxides read 0.45 to 0.75, and no oxide of Hf or Zr could be checked. Other temperatures are nearly unchecked, and the cold values can be much lower still, as Si₃N₄'s was at 100 K.", "numerical_tests": "In tests on three to fourteen oxide cells each, other k-points, a higher cutoff or HSE06 moved the value at 300 K by under 2%. Twice the atoms moved Al₂O₃'s by 2%, and SiO₂'s by −1 ± 8%. VASP's force constants, with our own sum, agreed within 3% in two cells.", "cautions": ["Some of these results are doubtful; see the notes after them."], "at_300_k_w_per_m_k": 0.782, "its_standard_error_over_the_cells": 0.02, "by_cell_at_300_k_w_per_m_k": {"1": 0.764, "2": 0.722, "3": 0.743, "4": 0.82, "5": 0.809, "6": 0.836}, "thermal_diffusivity_at_300_k_mm2_per_s": 0.319, "by_temperature_w_per_m_k": {"100 K": 0.45, "150 K": 0.585, "200 K": 0.677, "250 K": 0.74, "300 K": 0.782, "400 K": 0.833, "500 K": 0.86, "600 K": 0.876}, "notes_on_the_results": {"cautions": ["In cell 5, the Bragg reflections are near or over our limit for a glass, so there may be some crystalline order.", "In cells 2 and 6, some interpolated modes away from Γ are imaginary, and are left out."]}}, "minimum_thermal_conductivity": {"method": "Cahill and Pohl's formula, for comparison, with the speeds of sound from Voigt's averages of VASP's r²SCAN+rVV10 elastic constants. For those a learned potential proposed how the ions follow a strain.", "known_error": "For about 75 oxides and nitrides, the value at 300 K was a median 1.0 times the measured one, and 0.7 to 1.6 for eight in ten. Such cells' Young's moduli average about a fifth under the measured ones, so the speeds are probably a tenth low.", "longitudinal_and_transverse_speeds_km_per_s": [4.58, 2.29], "at_300_k_w_per_m_k": 0.82, "at_high_temperature_w_per_m_k": 0.9}, "thermodynamics": {"method": "Our harmonic sums over the same r²SCAN+rVV10 modes of our DFT code, at constant volume.", "known_error": "They weren't checked against measurements. They leave out anharmonicity, expansion, the glass transition and the configurational entropy.", "heat_capacity_j_per_g_k": {"100 K": 0.171, "150 K": 0.245, "200 K": 0.301, "250 K": 0.34, "300 K": 0.368, "400 K": 0.402, "500 K": 0.42, "600 K": 0.431}, "vibrational_entropy_at_300_k_j_per_k_and_mole_of_atoms": 23.0, "zero_point_energy_mev_per_atom": 59.0}, "vibrations": {"method": "Our sums over the same harmonic r²SCAN+rVV10 modes and Allen–Feldman diffusivities of our DFT code, with the cells pooled. A participation ratio is 1 where all atoms share a mode's energy equally.", "known_error": "They weren't checked against measurements. In four cells of various glasses, VASP's wavenumbers agreed within about 5 cm⁻¹ (root mean square). So small a cell describes the lowest band poorly, and overstates a localised mode's participation ratio.", "columns": ["per cent of the modes", "their mean diffusivity in mm²/s", "per cent of the conductivity at 300 K", "their mean participation ratio at Γ", "per cent of the infrared intensity at Γ, by the Born charges of every cell"], "by_wavenumber_per_cm": {"0 to 50": [2.3, 0.772, 7.1, 0.2, 0.4], "50 to 100": [10.5, 0.459, 18.7, 0.3, 1.5], "100 to 150": [12.9, 0.408, 20.0, 0.33, 2.5], "150 to 200": [10.0, 0.373, 13.8, 0.35, 4.2], "200 to 250": [8.5, 0.246, 7.5, 0.35, 5.9], "250 to 300": [6.9, 0.189, 4.5, 0.31, 8.9], "300 to 350": [6.4, 0.218, 4.5, 0.25, 13.1], "350 to 400": [7.0, 0.26, 5.5, 0.26, 18.9], "400 to 450": [6.8, 0.288, 5.5, 0.28, 16.9], "450 to 500": [7.0, 0.276, 5.0, 0.28, 10.4], "500 to 550": [6.8, 0.238, 3.8, 0.26, 6.5], "550 to 600": [5.9, 0.201, 2.6, 0.22, 4.6], "600 to 650": [5.1, 0.131, 1.3, 0.15, 3.6], "650 to 700": [2.7, 0.082, 0.4, 0.07, 1.8], "700 to 750": [0.9, 0.014, 0.0, 0.02, 0.7], "750 to 800": [0.1, 0.003, 0.0, null, 0.0], "800 to 850": [0.1, 0.004, 0.0, 0.01, 0.1]}}, "dielectric_response": {"method": "Perturbation theory in r²SCAN+rVV10 by our DFT code, on a shifted 2×2×2 mesh, with the ions' part from the harmonic modes at Γ. One soft mode can dominate that part in a cell, so these are medians over every cell.", "known_error": "These weren't themselves checked against measurements. In 356 oxide cells both constants were a median 2% above those of a method in VASP, whose static constant erred by about 25% against measured oxides. That one was 1.6 to 1.8 times too high for five of nine films with much La or Zr, and only 0.4 to 0.6 of the four highest measured constants, those of Nb₂O₅, SrTa₂O₆, LaLuO₃ and a bismuth borate.", "electronic_dielectric_constant": 4.49, "static_dielectric_constant": 16.9, "mean_born_charges_e": {"In": 3.23, "O": -2.15, "Zn": 2.15}}, "notes_on_the_results": {"remarks": ["1 of the 6 melts showed Bragg peaks at first, and ended amorphous only when cooled again, faster."]}, "run_times": ["r²SCAN+rVV10 relaxation, perturbation theory with a field and Allen–Feldman sums in our DFT code, 6 runs (98 atoms): 668 to 723 s each on 16 vCPUs (AMD EPYC)."]}